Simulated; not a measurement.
{"material": "amorphous Sb₅₃Te₂₈S₁₉", "nominal_atomic_percent": {"S": 19.0, "Sb": 53.0, "Te": 28.0}, "how_its_cells_were_made": "A learned potential (a NEP) cooled 6 melts of about 100 atoms (starting temperature 1200 K) at 0.7 to 2.1 K/ps, under 0.3 GPa, and another, PET-MAD, annealed them. VASP, in r²SCAN+rVV10 without spin, then relaxed each glass's atoms and volume at 0 K. The melts were cooled under a load, which was chosen to bring six trial glasses near their measured densities. So fast a quench leaves more disorder than a real glass has, and the composition may really crystallise or unmix.", "cell": "Number 5 of 6. One cell's values scatter about the glass's.", "atoms_in_the_cell": {"S": 19, "Sb": 52, "Te": 28}, "structure": {"method": "A learned potential's quench, last relaxed in r²SCAN+rVV10 by our DFT code.", "cubic_cell_side_angstrom": 14.764, "positions_angstrom": {"S": [[1.58, 5.67, 12.05], [5.18, 13.59, 4.02], [3.93, 10.34, 3.93], [14.44, 9.0, 4.55], [8.41, 13.19, 14.08], [13.19, 14.41, 6.16], [7.2, 1.73, 3.57], [0.76, 8.93, 11.6], [8.74, 6.98, 3.08], [4.93, 3.37, 1.09], [6.61, 7.0, 9.65], [11.96, 4.93, 2.35], [11.59, 6.86, 5.14], [1.02, 12.37, 5.1], [10.57, 7.66, 8.22], [9.41, 13.07, 10.48], [12.14, 8.54, 12.9], [12.12, 10.89, 0.86], [0.95, 10.84, 1.72]], "Sb": [[3.55, 14.43, 6.03], [14.11, 11.28, 3.63], [12.81, 8.78, 6.51], [4.71, 5.24, 2.66], [8.72, 7.07, 12.23], [14.23, 10.02, 14.53], [8.03, 0.2, 1.62], [6.63, 1.08, 12.98], [10.54, 1.61, 1.0], [3.24, 6.07, 6.51], [1.21, 2.78, 6.78], [2.69, 7.97, 8.79], [13.3, 9.32, 10.67], [3.53, 14.26, 13.84], [3.74, 4.23, 8.74], [5.41, 8.92, 8.41], [2.0, 10.36, 6.18], [3.75, 6.25, 10.87], [13.47, 1.18, 12.75], [10.96, 10.64, 13.43], [9.06, 10.63, 10.72], [13.83, 14.21, 8.53], [1.77, 7.87, 2.36], [7.96, 4.6, 2.92], [3.29, 12.48, 2.78], [3.02, 10.24, 14.07], [6.88, 11.26, 12.67], [0.15, 3.75, 9.91], [2.75, 2.08, 4.37], [10.48, 12.35, 7.17], [0.56, 5.49, 5.62], [13.28, 2.1, 5.9], [12.47, 14.56, 2.3], [6.7, 4.65, 8.99], [5.11, 1.19, 2.38], [2.14, 10.53, 10.15], [13.32, 5.37, 11.72], [8.28, 4.09, 0.09], [1.77, 3.81, 13.69], [11.16, 7.22, 2.62], [9.4, 12.84, 3.08], [7.07, 14.12, 8.81], [4.94, 12.08, 0.43], [9.2, 1.84, 11.92], [14.24, 13.96, 14.76], [11.44, 5.34, 8.03], [13.6, 3.74, 14.11], [9.22, 7.56, 6.02], [6.37, 5.69, 13.41], [6.06, 11.06, 5.06], [10.5, 3.27, 3.42], [10.22, 13.96, 12.64]], "Te": [[12.89, 11.93, 11.63], [1.83, 5.0, 2.69], [5.52, 1.18, 7.29], [7.95, 9.05, 14.19], [8.33, 10.61, 7.99], [11.05, 10.59, 5.09], [4.0, 7.83, 0.64], [4.01, 11.71, 7.71], [7.66, 10.66, 2.75], [8.43, 4.85, 6.56], [14.6, 10.94, 8.15], [4.6, 9.57, 11.76], [1.6, 12.73, 12.49], [8.79, 1.56, 9.15], [14.23, 6.32, 8.33], [4.79, 3.84, 5.19], [5.94, 8.18, 5.73], [1.38, 1.62, 11.84], [1.72, 0.56, 1.06], [8.77, 13.98, 5.57], [14.05, 1.95, 3.1], [10.31, 5.97, 14.32], [10.73, 4.7, 10.69], [5.37, 14.21, 11.09], [1.76, 0.23, 8.5], [5.42, 3.44, 11.88], [12.71, 2.09, 9.18], [14.36, 7.35, 0.66]]}}, "density": {"method": "The volume that VASP's r²SCAN+rVV10 gave after the learned potential's quench.", "known_error": "It was about 4% under the measured density in 32 chalcogenide glasses and films.", "g_per_cm3": 5.43}, "thermal_conductivity": {"method": "Calculated by the harmonic theory of Allen and Feldman, in r²SCAN+rVV10 without spin, by our plane-wave PAW DFT code. That relaxed the cell's atoms again at its volume, to 0.003 eV/Å, and found its force constants by perturbation theory, at 300 eV and Γ. They were interpolated to 4×4×4 wavevectors. The long-ranged forces of the Born charges are left out in this cell, where the filled and empty levels at that k-point, which may be a defect's, lie within 0.5 eV, and the levels there are smeared by 0.05 eV. A mode's diffusivity sums its couplings to the others by the heat flux, and we gave that sum's delta function a Gaussian's standard deviation of 0.33 meV, which is four spacings of the lower half of the modes. The modes have Bose–Einstein statistics, and the structure is frozen at every temperature. Anharmonicity, the long free paths of sound waves, any electrons' heat and a film's interfaces are left out.", "known_error": "It usually reads low, and it failed its check on changes. For about 35 chalcogenide glasses and films at room temperature, it gave a median of about 0.75 of the measured value, and 0.6 to 1.15 for eight in ten. Most bulk selenides read about 0.7, as did Ge₂Sb₂Te₅, the best-measured film, while one laboratory's films and two Te-rich glasses mostly read high. It followed the changes among bulk Ge–Ga–Se glasses, but among like tellurides it did worse than assuming none. Other temperatures are unchecked, and many such glasses soften or crystallise below 600 K.", "cautions": ["Some of these results are doubtful; see the notes after them."], "at_300_k_w_per_m_k": 0.158, "along_x_y_and_z_at_300_k_w_per_m_k": [0.156, 0.154, 0.164], "by_temperature_w_per_m_k": {"100 K": 0.147, "150 K": 0.153, "200 K": 0.156, "250 K": 0.157, "300 K": 0.158, "400 K": 0.159, "500 K": 0.159, "600 K": 0.159}, "notes_on_the_results": {"cautions": ["In this cell, some interpolated modes away from Γ are imaginary, and are left out."]}}, "notes_on_the_results": {"remarks": ["2 of the 6 melts showed Bragg peaks at first, and ended amorphous only when cooled again, faster."]}, "run_times": ["r²SCAN+rVV10 relaxation, perturbation theory and Allen–Feldman sums in our DFT code (99 atoms): 1,077 s on 16 vCPUs (AMD EPYC)."]}